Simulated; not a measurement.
{"formula": "K2BiCu3F12", "space_group": "R-3m", "property": "band gap", "method": {"name": "HSE06, without phonons or spin–orbit coupling", "program": "dft", "known_error": "In our tests HSE06 and r²SCAN disagreed on which magnets are half-metals, as on Co₂MnSi and Co₂FeSi, and we have no test of one spin's gap against measurement."}, "notes": ["HSE06 exaggerates a metal's splitting of the spins, and can make a half-metal of one that really has no such gap, or no moments.", "The calculation keeps the crystal's symmetry, so it could miss a gap that needs orbitals or charges to order, or atoms to pair.", "The remaining notes are on the crystal's structure and ground state.", "Without a U, r²SCAN can turn an insulating oxide or halide with moments into a metal.", "r²SCAN can give a metal moments that are too large, or that the real one lacks, and can choose the wrong order."], "caution": "The crystal's structure or ground state is in some doubt; see the notes after the results.", "structure": {"cell": {"a": 7.487, "c": 15.777}, "sites": [["K", "6c", 0, 0, 0.3893], ["Bi", "3a", 0, 0, 0], ["Cu", "9d", 0.5, 0, 0.5], ["F", "18h", 0.1243, 0.8757, 0.1461], ["F", "18h", 0.1566, 0.8434, 0.714]], "relaxed_in": "r²SCAN", "starting_structure": "a calculated one from the Alexandria database"}, "values": {"band_gap_eV": 0.0, "gap_of_one_spin_eV": 5.64}, "ground_state": {"method": "r²SCAN", "program": "dft", "energy_above_hull_meV_per_atom": 52, "band_gap_eV": 0.0, "band_gap_with_spin_orbit_eV": 0.0, "magnetic_order": "ferromagnetic", "kind_of_order_is_decided_in_this_method": false}, "notes_on_the_results": {"notes": ["The bands touch, cross or nearly do, so any gap is under 0.05 eV.", "The band edges aren't followed once the gap has closed, so how far the bands overlap or have crossed is unknown.", "It is a half-metal in HSE06: the majority spin has a gap of 5.64 eV, with the Fermi level about 1.5 eV above the gap's lower edge.", "In r²SCAN it is a half-metal too.", "The remaining notes are on the crystal's structure and ground state.", "The magnetic order is undecided, since the lowest states are too close to rank with confidence."]}, "run_times": {"this_property": ["HSE06 single point with band energies, 2 runs (18 atoms, 4×4×4 k-mesh, bands at 4 k-points, spin-polarised): 2.1 to 3.1 min each on 16 vCPUs (Intel Xeon).", "PBEsol+U single point, 2 runs (18 atoms, 16 k-points, spin-polarised): 12 to 13 s each on 4 vCPUs (Intel Xeon).", "PBEsol+U search for the lowest filling of the orbitals (18 atoms, 16 k-points, spin-polarised, light settings): 15 s on 4 vCPUs (Intel Xeon).", "Together these used 86 vCPU-minutes."]}}